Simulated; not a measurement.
{"formula": "Al2AsP", "space_group": "P-4m2", "property": "point defect", "of": {"defect": "interstitial P"}, "method": {"name": "HSE06 supercell at one k-point, with the atoms held where r²SCAN left them after a search in PBEsol, and corrected for its size", "program": "VASP 6.6.1, with our DFT code for the band gap and the permittivities, and pydefect 0.10.1 for the correction"}, "notes": ["Charges from +3 to −3 were calculated, in a supercell of 48 atoms whose images lie 10.4 Å apart. There, at one mean-value k-point, away from Γ, VASP relaxed 23 defect structures with PBEsol, and then, with r²SCAN, the best at each charge that the defect held. A relaxation stops, often at its first step in the second functional, once it is predicted to gain under 4 meV more in the first or 8 meV in the second, and that gain is counted. One that runs out of steps may have up to 50 meV left. The size correction (after Kumagai and Oba) uses a static permittivity of 9.8 to 9.9 by axis.", "VASP then ran HSE06 on six of the defect's structures and on the perfect cell, with the atoms held. Those are the states that were stable in r²SCAN or might become so, and the hybrid hasn't tested any other charge. The valence-band top is the perfect cell's highest level, moved by r²SCAN's step from its k-point to the true top, and the gap of 1.9 eV is HSE06's by our DFT code.", "Each charge's spin was chosen at a k-point that splits degenerate levels, and in PBEsol unless another came close there, so a higher one may be the true one. Only its likeliest places were calculated, so a lower one may have been missed. Only the nearest neighbours are listed, so longer bonds may be left out.", "The remaining notes are on the crystal's structure and ground state.", "The gap in r²SCAN is typically 20 to 30% too narrow, by our tests."], "caution": "Some of these results are doubtful; see the notes after them.", "values": {"host_band_gap_eV": 1.92, "stable_charges": [1, 0, -1], "transition_levels": [{"charges": "+1/0", "above_valence_band_eV": 1.07, "below_conduction_band_eV": 0.85}, {"charges": "0/-1", "above_valence_band_eV": 1.17, "below_conduction_band_eV": 0.75}]}, "structure": {"cell": {"a": 3.943, "c": 5.578}, "sites": [["Al", "2g", 0, 0.5, 0.2581], ["As", "1a", 0, 0, 0], ["P", "1c", 0.5, 0.5, 0.5]], "relaxed_in": "r²SCAN", "starting_structure": "a calculated one, made by putting other elements into a structure from the Materials Project or the Crystallography Open Database and relaxing it with the learned potential PET-OMat"}, "ground_state": {"method": "r²SCAN", "program": "our DFT code", "energy_above_hull_meV_per_atom": 7, "magnetic_order": "none"}, "notes_on_the_results": {"notes": ["As the Fermi level rises through the gap, the defect's charge goes from +1 to 0, then −1. (+1/0) lies 1.07 eV above the valence-band top and 0.85 eV below the conduction-band bottom. (0/−1) lies 1.17 eV above the valence-band top and 0.75 eV below the conduction-band bottom.", "Counting from the valence-band top, the study from r²SCAN's energies, in the same gap, has (+1/0) at 0.97 eV; (0/−1) at 1.19 eV.", "At a charge of −1, it has 1 P at 2.18 Å and 3 Al at 2.25 to 2.47 Å, and one P atom has moved 1.1 Å away from it. At a charge of 0, with one unpaired electron and 70% of the atoms' spin on two P, it has 1 P at 2.10 Å and 2 Al at 2.29 to 2.38 Å, and one P atom has moved 1.1 Å away from it. At a charge of +1, it has 1 P at 2.18 Å, 1 Al at 2.23 Å and 1 As at 2.39 Å, and one Al atom has moved 0.9 Å away from it.", "The charge 0 is stable by only 0.05 eV, which is within this method's error, so it may not be stable at all.", "Another form of this crystal is 3 meV per atom lower, so this one may be unstable to a distortion that this supercell can't hold."], "on_the_method": {"known_error": "This sort of defect wasn't checked systematically, but donors' levels deeper than 0.1 eV were 0.3 eV from measured ones on average, and anion vacancies' 0.5 eV."}}, "run_times": {"this_property": ["Our DFT code, r²SCAN single point (4 atoms, 96 k-points): 5 s on 4 vCPUs (AMD EPYC).", "Our DFT code, HSE06 single point (4 atoms, 108 k-points): 10 s on 16 vCPUs (AMD EPYC).", "Our DFT code, r²SCAN single point with band energies (4 atoms, 216 k-points, bands at 4 k-points): 6 s on 4 vCPUs (AMD EPYC).", "Our DFT code, r²SCAN DFPT Γ-point phonons, permittivity and Born charges with their ground state (4 atoms, 245 k-points, 700-point k-mesh for the density and further k-points of its own for the field's response): 57 s on 4 vCPUs (AMD EPYC).", "pydefect, finite-size charge corrections, 36 runs: 1 to 4 s each on 4 vCPUs, summing to 77 s.", "Its runs, timed or not, include those on the perfect crystal, and the semilocal search for the defect's structures."]}}